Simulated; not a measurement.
{"formula": "KGdP2O7·2H2O", "space_group": "P2_1/c", "property": "orbital make-up of the electronic states", "method": {"name": "r²SCAN, with Löwdin's projections of the states", "program": "our DFT code", "known_error": "In our tests on 61 crystals, our DFT code and VASP agreed within 0.05 eV on a centre and 1 point on a share nine times in ten, but another choice of orbitals often changes a share by 10 to 60% of itself, and typically moves a centre by 0.1 eV, or by 0.3 for an early metal's d and 0.7 for a metal's p."}, "notes": ["Our DFT code projects the states on free atoms' orbitals, made orthogonal by Löwdin's method, and our own script averages over energy, so counts and shares are approximate.", "A shell's centre is the mean energy of the middle 80% of its filled states, over all its element's atoms, and its marks are the means around their 10% and 90% points. Its count includes its share of the bonds, so a formally empty shell has one too.", "What a shell has below the lowest energy that is counted, as in the 2s bands of N, O and F, is left out, so its count can be short.", "r²SCAN puts Gd's filled 4f states about 3 eV too high, and its empty ones too low.", "Energies are from the valence-band top, and states are counted down to −12 eV, or −17 for K 3p. A shell may have gaps between its marks, so its centre is a mean and needn't be a level. Weight in a distant band can pull a mark far out, and the centre too.", "The shares of the highest filled and the lowest empty state are means over any states that are degenerate with them. Those within 0.3 eV can differ, since a flatter band nearby can outweigh that state.", "The rest of the states lies in shells that aren't named, such as most elements' outer s, or in no orbital, as between the atoms. Most metals' empty p shells aren't projected on, so their neighbours' counts and shares take in part of that weight.", "The d shell of Gd is wide enough to take in part of the neighbours' states, so its weight in the filled states can be too high.", "These states are calculated without spin–orbit coupling, which would split Gd 4f.", "The remaining notes are on the crystal's structure and ground state.", "The gap in r²SCAN is typically 20 to 30% too narrow, by our tests.", "r²SCAN can choose the wrong magnetic order, or give one to a crystal that really has none."], "caution": "The crystal's structure or ground state is in some doubt; see the notes after the results.", "values": {"filled_shells": {"K 3p": {"electrons_per_atom": 6.0, "centre_eV": -11.01, "lower_mark_eV": -11.1, "upper_mark_eV": -11.0}, "Gd 5d": {"electrons_per_atom": 1.1, "centre_eV": -3.39, "lower_mark_eV": -6.1, "upper_mark_eV": -0.9}, "Gd 4f": {"electrons_per_atom": 7.1, "centre_eV": -2.02, "lower_mark_eV": -2.4, "upper_mark_eV": -1.5}, "H 1s": {"electrons_per_atom": 0.4, "centre_eV": -6.7, "lower_mark_eV": -7.5, "upper_mark_eV": -3.9}, "P 3p": {"electrons_per_atom": 1.1, "centre_eV": -4.86, "lower_mark_eV": -8.0, "upper_mark_eV": -2.3}, "O 2p": {"electrons_per_atom": 5.0, "centre_eV": -2.72, "lower_mark_eV": -6.5, "upper_mark_eV": -0.6}}, "shares_within_0.3_eV_of_the_valence_band_top_percent": {"O 2p": 96, "Gd 4f": 1, "Gd 5d": 1, "the rest": 1}, "shares_within_0.3_eV_of_the_conduction_band_bottom_percent": {"Gd 4f": 98, "O 2p": 1, "the rest": 1}, "shares_of_the_highest_filled_state_percent": {"O 2p": 97, "Gd 4f": 1, "the rest": 1}, "shares_of_the_lowest_empty_state_percent": {"Gd 4f": 98, "the rest": 1}, "other_spins_edge_below_the_valence_band_top_eV": 0.04, "other_spins_edge_above_the_conduction_band_bottom_eV": 0.61, "top_and_bottom_have_opposite_spins": true}, "structure": {"cell": {"a": 7.76, "b": 10.511, "c": 10.23, "beta": 93}, "sites": [["K", "4e", 0.2485, 0.2213, 0.3485], ["Gd", "4e", 0.2482, 0.6187, 0.1685], ["H", "4e", 0.0366, 0.1918, 0.0422], ["H", "4e", 0.0778, 0.0776, 0.1321], ["H", "4e", 0.2089, 0.4923, 0.456], ["H", "4e", 0.3436, 0.605, 0.4576], ["P", "4e", 0.1082, 0.6044, 0.8331], ["P", "4e", 0.4686, 0.654, 0.8765], ["O", "4e", -0.011, 0.5142, 0.2121], ["O", "4e", 0.0854, 0.7121, 0.735], ["O", "4e", 0.075, 0.646, 0.9719], ["O", "4e", 0.1223, 0.1251, 0.0589], ["O", "4e", 0.2741, 0.5495, 0.4009], ["O", "4e", 0.3091, 0.5587, 0.8339], ["O", "4e", 0.3691, 0.076, 0.635], ["O", "4e", 0.4394, 0.6955, 0.016], ["O", "4e", 0.4586, 0.7354, 0.2816]], "relaxed_in": "r²SCAN", "starting_structure": "a calculated one from the Materials Project"}, "ground_state": {"method": "r²SCAN", "program": "our DFT code", "energy_above_hull_meV_per_atom": 21, "magnetic_order": "ferromagnetic", "kind_of_order_is_decided_in_this_method": false}, "notes_on_the_results": {"notes": ["The highest energy at which K 3p holds most of the states is −10.94 eV, and the next band begins 1.70 eV above that.", "The remaining notes are on the crystal's structure and ground state.", "Learned potentials relaxed some other structures of this formula and put them higher, and DFT didn't calculate them, so one may still be lower.", "The magnetic order is undecided, since the lowest states are too close to rank with confidence."]}, "run_times": {"this_property": ["Our DFT code, r²SCAN single point with density of states (68 atoms, 36 k-points, 252-point k-mesh for the density of states, spin-polarised): 7.2 min on 16 vCPUs (AMD EPYC)."]}}